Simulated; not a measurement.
{"material": "amorphous Si₅₅C₄₅ at 2.680 g/cm³", "nominal_atomic_percent": {"C": 45.0, "Si": 55.0}, "how_its_cells_were_made": "Learned potentials (NEPs) cooled 6 melts of about 100 atoms (starting temperature 3400 to 3800 K) at 8.2 to 520 K/ps, at the stated density. Of several coolings of each, the amorphous one of lowest energy was annealed by the learned potential PET-MAD. The amorphous ones were 1 from NEP89 and 5 from the NEP fitted to PBEsol. VASP, in r²SCAN+rVV10 without spin, then relaxed each glass's atoms at 0 K. Springs hindered gas molecules from forming while it was hot. The density is an input. So fast a quench leaves far more dangling bonds than a real film has, and the composition may really crystallise or unmix.", "cell": "Number 3 of 6. One cell's values scatter about the glass's.", "atoms_in_the_cell": {"C": 45, "Si": 55}, "structure": {"method": "A learned potential's quench, last relaxed in r²SCAN+rVV10 by our DFT code.", "cubic_cell_side_angstrom": 10.891, "positions_angstrom": {"C": [[6.99, 9.04, 0.74], [5.19, 9.85, 9.55], [9.87, 2.6, 5.63], [8.01, 9.69, 3.7], [5.26, 8.39, 3.53], [5.64, 9.14, 6.75], [6.95, 7.24, 8.88], [2.59, 1.47, 1.99], [1.67, 2.24, 7.92], [5.25, 2.93, 1.09], [0.03, 4.65, 9.41], [10.76, 2.94, 2.58], [3.98, 1.24, 10.0], [3.57, 8.62, 0.89], [8.87, 4.68, 4.32], [6.9, 3.26, 6.55], [1.19, 2.29, 10.66], [8.58, 9.76, 8.93], [0.98, 5.02, 6.35], [3.17, 7.63, 5.83], [2.21, 2.8, 4.72], [3.54, 10.61, 4.65], [3.23, 4.23, 9.77], [6.54, 6.33, 5.71], [5.18, 5.87, 0.38], [7.56, 3.89, 1.81], [0.57, 7.7, 8.25], [0.62, 0.56, 3.98], [7.22, 1.24, 10.5], [1.81, 6.53, 0.11], [7.62, 4.35, 9.74], [8.71, 8.36, 6.6], [7.71, 0.42, 6.43], [2.87, 10.16, 7.6], [9.13, 5.31, 7.27], [9.33, 2.11, 8.45], [3.82, 7.25, 8.79], [7.62, 6.74, 2.49], [7.36, 1.77, 3.76], [5.16, 4.1, 3.96], [10.75, 10.61, 6.84], [9.58, 7.19, 10.68], [5.25, 0.02, 1.74], [3.83, 4.66, 6.69], [2.7, 4.46, 1.97]], "Si": [[4.11, 4.33, 0.66], [1.52, 3.03, 1.6], [9.32, 4.22, 2.52], [1.28, 0.65, 0.78], [8.19, 3.73, 8.01], [9.31, 5.28, 10.33], [2.46, 1.07, 3.87], [8.42, 0.45, 2.77], [5.41, 8.33, 8.48], [5.25, 7.8, 5.42], [6.19, 3.05, 2.82], [3.43, 10.43, 9.37], [5.61, 4.56, 5.76], [0.29, 9.92, 5.0], [4.22, 1.4, 1.04], [2.53, 8.15, 7.62], [2.21, 3.47, 6.5], [8.04, 8.33, 10.12], [8.13, 2.99, 4.99], [6.22, 5.64, 9.59], [10.05, 4.53, 5.79], [3.51, 7.92, 2.68], [2.72, 2.46, 9.52], [7.53, 9.66, 7.22], [1.43, 0.41, 7.49], [1.86, 6.21, 2.08], [8.9, 0.65, 9.73], [2.02, 9.47, 0.06], [3.63, 7.08, 10.72], [5.75, 0.82, 9.35], [0.02, 5.81, 7.85], [0.54, 7.73, 10.21], [9.41, 6.44, 1.63], [7.83, 6.76, 7.15], [9.13, 8.53, 4.75], [7.99, 6.33, 4.31], [0.11, 2.74, 9.11], [4.39, 10.63, 6.39], [10.03, 9.05, 7.76], [7.0, 3.04, 0.21], [0.34, 2.39, 4.36], [3.27, 4.23, 3.8], [6.47, 5.52, 1.79], [2.47, 8.96, 4.58], [1.62, 4.95, 10.22], [6.98, 0.14, 4.7], [7.04, 0.06, 1.05], [2.65, 5.8, 5.56], [6.22, 1.47, 7.05], [9.47, 1.19, 6.81], [4.15, 5.31, 8.44], [5.03, 10.28, 3.56], [6.98, 8.47, 2.58], [5.16, 9.47, 0.5], [10.57, 0.99, 2.39]]}}, "density": {"method": "It's an input.", "g_per_cm3": 2.68}, "pressure": {"method": "The static pressure at that density, in r²SCAN+rVV10 by our DFT code.", "known_error": "It was within 1.5 GPa of VASP's in 19 films. It depends on the quench, and isn't a prediction of a deposited film's stress.", "gpa": -9.6}, "thermal_conductivity": {"method": "Calculated by the harmonic theory of Allen and Feldman, in r²SCAN+rVV10 without spin, by our plane-wave PAW DFT code. That relaxed the cell's atoms again at its volume, to 0.003 eV/Å, and found its force constants by perturbation theory, at 500 eV and the k-point (¼, ¼, ¼). They were interpolated to 4×4×4 wavevectors. The long-ranged forces of the Born charges are left out in this cell, where the filled and empty levels at that k-point, which may be a defect's, lie within 0.5 eV, and the levels there are smeared by 0.05 eV. A mode's diffusivity sums its couplings to the others by the heat flux, and we gave that sum's delta function a Gaussian's standard deviation of 1.6 meV, which is four spacings of the lower half of the modes. The modes have Bose–Einstein statistics, and the structure is frozen at every temperature. Anharmonicity, the long free paths of sound waves, any electrons' heat and a film's interfaces are left out.", "known_error": "It failed its check, and can read far too low. For 17 films of silicon nitride, silicon and carbon at room temperature, it gave a median 0.7 of the measured value, and 0.4 to 1.0 for eight in ten. It told them apart no better than one constant does. Hydrogenated silicon came out at a third of the measured value, and a bulk diamond-like carbon at under a tenth. Three carbon films read 0.8 to 1.5 at room temperature, and 0.4 to 0.9 at 100 K.", "cautions": ["Some of these results are doubtful; see the notes after them."], "at_300_k_w_per_m_k": 1.27, "along_x_y_and_z_at_300_k_w_per_m_k": [1.23, 1.32, 1.25], "by_temperature_w_per_m_k": {"100 K": 0.509, "150 K": 0.816, "200 K": 1.03, "250 K": 1.17, "300 K": 1.27, "400 K": 1.39, "500 K": 1.45, "600 K": 1.49}, "notes_on_the_results": {"cautions": ["In this cell, halving or doubling the Gaussian changes the value at 300 K by 10%.", "In this cell, halving or doubling the Gaussian changes the value at 100 K by 21%."]}}, "run_times": ["r²SCAN+rVV10 relaxation, perturbation theory and Allen–Feldman sums in our DFT code (100 atoms): 517 s on 16 vCPUs (AMD EPYC)."]}